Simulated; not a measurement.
{"formula": "YScCr2B8", "space_group": "Pmc2_1", "property": "relaxed structure and formation energy", "method": {"name": "r²SCAN", "program": "dft", "known_error": "On magnetic metals in our tests, it missed measured formation enthalpies by 0.08 eV per atom and volumes by 2% on average. Its competing phases and elements may have used any of our builds. Put on one zero, their energies agreed within 0.13 meV per atom in nine of ten, but about one magnetic run in fifty ended in another state."}, "notes": ["A learned potential took the relaxation's first steps, and DFT finished it. No distortion of lower symmetry was looked for, except any that an order of spins or orbitals brings, so the crystal may be unstable against one.", "The hull is built from a list of measured and predicted phases of these elements, in the same method. Most of those were relaxed by a learned potential and then loosely by DFT, which in a few left the potential's cell as it was.", "In our tests the cohesive energies of 22 transition metals missed by 0.4 eV per atom on average, and a compound carries its elements' errors in proportion.", "A label such as Cr1 counts that element's sites, in the structure's order.", "Our list of phases has no other structure of this formula, so none was compared.", "r²SCAN puts the magnetic metals Cr, Fe and Co too low in energy beside many of their compounds, so one that has been made can seem unstable, most of all where that element is among its competing phases. In our tests, the formation energies of CoSb, Co₂P, Zr₂Co, HfCo₂, FeGe, FeSi and Cr₃Si lay about 0.1 to 0.2 eV per atom above measured ones, but those of Pt's alloys with Cr or Fe (CrPt₃, FePt, FePt₃ and Fe₃Pt) lay about as far below.", "r²SCAN can give a metal moments that are too large, or that the real one lacks, and can choose the wrong order."], "caution": "Some of these results are doubtful; see the notes after them.", "values": {"formation_energy_eV_per_atom": -0.709, "energy_above_hull_meV_per_atom": 10, "cohesive_energy_eV_per_atom": 6.1, "band_gap_eV": 0.0, "states_at_fermi_level_per_eV_per_atom": 0.04, "unenhanced_sommerfeld_coefficient_mJ_per_K2_per_mol_of_atoms": 0.1, "density_g_per_cm3": 4.77, "volume_Å3_per_atom": 9.42, "magnetic_order": "ferrimagnetic", "kind_of_order_is_decided_in_this_method": true, "net_moment_μB_per_formula_unit": 0.0, "dimensions_of_bonding": 3, "is_polar": true, "nearest_neighbours_Å": {"B–B": 1.71, "Cr–B": 2.24, "Sc–B": 2.55, "Y–B": 2.59}, "neighbours": {"Y": "14 B at 2.59 to 2.72 Å, 4 Cr at 3.01 to 3.06 Å, 2 Y at 3.39 Å and 3 Sc (1 at 3.69, 1 at 3.71 and 1 at 3.73 Å)", "Sc": "14 B at 2.55 to 2.70 Å, 4 Cr (1 at 3.02, 2 at 3.03 and 1 at 3.04 Å), 2 Sc at 3.39 Å and 3 Y (1 at 3.69, 1 at 3.71 and 1 at 3.73 Å)", "Cr1 and Cr2": "10 B at 2.24 to 2.29 Å, 1 Cr at 2.41 Å, 2 Y at 3.01 to 3.06 Å and 2 Sc at 3.02 to 3.04 Å", "B1, B5 and B8": "3 B at 1.71 to 1.85 Å, 2 Cr at 2.25 to 2.28 Å, 2 Sc at 2.63 to 2.70 Å and 2 Y at 2.62 to 2.70 Å", "B2, B4 and B7": "3 B at 1.71 to 1.83 Å, 2 Cr at 2.27 to 2.29 Å, 2 Sc at 2.59 to 2.67 Å and 2 Y at 2.66 to 2.72 Å", "B3": "3 B (1 at 1.72 and 2 at 1.75 Å), 4 Cr (2 at 2.24 and 2 at 2.25 Å) and 2 Y at 2.59 Å", "B6": "3 B (2 at 1.71 and 1 at 1.72 Å), 4 Cr (2 at 2.25 and 2 at 2.26 Å) and 2 Sc at 2.55 Å"}, "lowest_mixture_of_other_formulas": [{"formula": "ScCrB4", "space_group": "Pbam", "share_of_atoms": 0.5, "formation_energy_eV_per_atom": -0.737, "structure_is_by_analogy": true}, {"formula": "YCrB4", "space_group": "Pbam", "share_of_atoms": 0.5, "formation_energy_eV_per_atom": -0.701, "structure_is_from": "the Materials Project"}], "energy_above_that_mixture_meV_per_atom": 10}, "structure": {"cell": {"a": 3.388, "b": 5.876, "c": 11.355}, "sites": [["Y", "2a", 0, 0.1244, 0], ["Sc", "2a", 0, 0.3744, 0.302], ["Cr", "2a", 0, 0.1241, 0.7347], ["Cr", "2a", 0, 0.379, 0.5686], ["B", "2b", 0.5, 0.0382, 0.3356], ["B", "2b", 0.5, 0.1143, 0.1847], ["B", "2b", 0.5, 0.1398, 0.6052], ["B", "2b", 0.5, 0.2292, 0.4577], ["B", "2b", 0.5, 0.2771, 0.8431], ["B", "2b", 0.5, 0.3683, 0.7001], ["B", "2b", 0.5, 0.3851, 0.1208], ["B", "2b", 0.5, 0.4671, 0.965]], "relaxed_in": "r²SCAN", "before_relaxation": {"source": "a calculated one from the Open Quantum Materials Database", "space_group": "Pmc2_1", "cell": {"a": 3.378, "b": 5.861, "c": 11.317}, "sites": [["Y", "2a", 0, 0.1244, 0], ["Sc", "2a", 0, 0.3759, 0.3002], ["Cr", "2a", 0, 0.1285, 0.7311], ["Cr", "2a", 0, 0.3751, 0.5715], ["B", "2b", 0.5, 0.0358, 0.3348], ["B", "2b", 0.5, 0.1149, 0.1846], ["B", "2b", 0.5, 0.1395, 0.6045], ["B", "2b", 0.5, 0.2286, 0.4567], ["B", "2b", 0.5, 0.277, 0.8432], ["B", "2b", 0.5, 0.3683, 0.6996], ["B", "2b", 0.5, 0.3849, 0.1197], ["B", "2b", 0.5, 0.4691, 0.9649]]}}, "notes_on_the_results": {"notes": ["The states at the Fermi level are averaged over about 0.1 eV. Its bands overlap so little that this average may be what gives it most of them, so they and the Sommerfeld coefficient are only rough.", "The formation energy is relative to hcp Y (ferromagnetic in r²SCAN, unlike the real metal; the moments lower that metal by about 40 meV per Y atom), hcp Sc (ferromagnetic in r²SCAN, unlike the real metal; the moments lower that metal by about 40 meV per Sc atom), antiferromagnetic bcc Cr and α-rhombohedral B.", "Its opposed Cr moments are equal, as in an antiferromagnet, and it counts as ferrimagnetic only because no symmetry relates their sites.", "It has no gap, as the valence and conduction bands overlap, by at least 0.14 eV."]}, "run_times": {"relaxation_and_ground_state": ["The learned potential PET-OMat, first guess at the structure, which DFT may not use (24 atoms): 10 s on 4 vCPUs (AMD EPYC).", "r²SCAN single point, 2 runs (24 atoms, 48 k-points, spin-polarised): 27 to 34 s each on 4 vCPUs (AMD EPYC).", "r²SCAN single point, 30 runs: from 8 s (24 atoms, 216 k-points, light settings) to 1.8 min (48 atoms, 108 k-points, spin-polarised, light settings) on 16 vCPUs (AMD EPYC), summing to 18 min.", "r²SCAN relaxation, 2 runs (24 atoms, 180 k-points, spin-polarised, 6 steps): 4.3 to 4.9 min each on 16 vCPUs (AMD EPYC).", "r²SCAN relaxation, 5 runs (spin-polarised): from 29 s (24 atoms, 180 k-points, 5 steps) to 69 s (48 atoms, 100 k-points, 5 steps) on 16 vCPUs (AMD EPYC), summing to 4.2 min.", "r²SCAN single point, 3 runs (24 atoms, spin-polarised): from 81 s (216 k-points, light settings) to 3.1 min (396 k-points) on 16 vCPUs (AMD EPYC), summing to 6.1 min.", "r²SCAN single point with band energies, 3 runs (24 atoms, 360 k-points, spin-polarised): from 27 s (bands at 10 k-points) to 58 s (bands at 176 k-points) on 16 vCPUs (AMD EPYC), summing to 2.1 min.", "Together these used 11 vCPU-hours."]}}